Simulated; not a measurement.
{"material": "NbAu₂ on Si(111)", "family": "metallic compounds on silicon and germanium", "design": {"semiconductor": "Si", "face": "(111)", "contact": "NbAu2"}, "name": "NbAu₂ on Si(111)", "semiconductor": "Si", "semiconductor_face": "(111)", "contact": "NbAu2", "contact_structure": "relaxed from COD 1510446", "contact_space_group": "P6/mmm", "spin": "none, so any magnetic order is left out", "terminating_element": null, "segregated_element": null, "method": "Periodic cells of alternating semiconductor and contact, each with two interfaces and its own orientation of the contact, which takes the strain. The learned potential PET-MAD chose each cell's endings and arrangement. Our DFT code then relaxed all but the semiconductor's middle in r²SCAN (PAW, 480 eV). A barrier joins r²SCAN's Fermi level to the bulk's HSE06 band edges through the electrostatic potential in that middle, with spin–orbit coupling in the valence edge. It and the interface energy are means of the cell's two interfaces. The interface energy is against the bulk semiconductor and the strained contact, whose strain energy is the learned potential's, at the chemical potentials given, which are in the middle of any range that is left free, and against the pure element for any added atoms. That with no reservoir has each cell at the potentials that favour it least, of those that the two crystals allow. A relaxation has settled once its forces are under 0.12 eV/Å and the next step promises under 0.03 eV, or once they are under 0.35 eV/Å and two steps have gained under 0.03 eV.", "check_against_measurements": {"summary": "This method failed its comparison with measurements on such contacts. Against published barriers of 12 compound contacts on Si and Ge, half of them sputtered nitrides and most with one reading, it was 0.30 eV off (root mean square). The difference between two contacts was 0.36 eV off, which is worse than the 0.26 eV of predicting none, and had the right sign in only 7 of 18 pairs that differ by 0.2 eV or more. Three of the nitrides, including the worst miss, had an amorphous layer at the interface, which the calculation lacks, but it fails without them too. SiGe and interface energies are unchecked. So these values are this method's, and aren't known to be a real contact's.", "properties": {}}, "notes": ["every interface is clean and at 0 K; the search lets the outer 3 to 4 Å of each crystal mix, which for a reactive metal can take up most or all of the contact, as that may be only 11 Å thick", "the search is short and can miss the lowest arrangement, and the barriers have no image lowering or band bending", "the k-mesh is shifted to leave out the zone's centre, so states at a band's very edge aren't sampled; a negative barrier means that the Fermi level lies in the band, and its size is rough", "VASP supplied the band edges' small steps from the k-mesh to the true extrema, and the spin–orbit shift"], "caution": "Some of these results are doubtful; see the notes after them.", "electron_barrier_eV": 0.55, "hole_barrier_eV": 0.57, "hse06_band_gap_eV": 1.12, "interface_energy_J_per_m2": 0.75, "interface_energy_with_no_reservoir_J_per_m2": 0.75, "values_are": "means over the cells", "cells_without_a_result": 0, "barrier_standard_error_eV": 0.14, "barrier_standard_error_is": "from the 0.14 eV by which such a contact's cells usually scatter", "chemical_potentials_against_the_elements_eV": {"Si": 0.0, "Nb": -0.25, "Au": -0.13}, "cells": [{"contact_face": "(10-10)", "contact_strains_percent": [6.9, -6.2], "area_angstrom2": 76.9, "formula": "Au50Nb25Si80", "electron_barrier_eV": 0.55, "hole_barrier_eV": 0.57, "interface_energy_J_per_m2": 0.75, "rough_electron_barriers_at_the_semiconductors_upper_and_lower_faces_from_the_field_in_its_middle_eV": [0.47, 0.64], "k_mesh": [4, 4, 1], "largest_force_eV_per_angstrom": 0.111, "relaxation_settled": true, "thickest_mixed_layer_angstrom": 1.7, "contact_atoms": 75, "contact_atoms_over_3.6_angstrom_from_the_semiconductors": 47, "structure_from_the_learned_potential": {"lattice_angstrom": [[-7.693, 0.0, 0.0], [1.923, -9.993, 0.0], [0.122, 4.597, 37.814]], "species": ["Au", "Au", "Au", "Au", "Au", "Au", "Nb", "Nb", "Nb", "Nb", "Nb", "Nb", "Au", "Au", "Au", "Au", "Au", "Si", "Si", "Si", "Si", "Au", "Au", "Si", "Si", "Si", "Si", "Si", "Si", "Si", "Si", "Si", "Si", "Si", "Si", "Si", "Si", "Si", "Si", "Si", "Si", "Si", "Si", "Si", "Si", "Si", "Si", "Si", "Si", "Si", "Si", "Si", "Si", "Si", "Si", "Si", "Si", "Si", "Si", "Si", "Si", "Si", "Si", "Si", "Si", "Si", "Si", "Si", "Si", "Si", "Si", "Si", "Si", "Si", "Si", "Si", "Si", "Si", "Si", "Si", "Si", "Si", "Si", "Si", "Si", "Si", "Si", "Si", "Si", "Si", "Si", "Si", "Si", "Si", "Si", "Au", "Nb", "Au", "Si", "Si", "Si", "Au", "Au", "Au", "Au", "Au", "Si", "Nb", "Nb", "Nb", "Nb", "Nb", "Nb", "Au", "Au", "Au", "Au", "Au", "Au", "Au", "Au", "Au", "Au", "Au", "Au", "Nb", "Nb", "Nb", "Nb", "Nb", "Nb", "Au", "Au", "Au", "Au", "Au", "Au", "Au", "Au", "Au", "Au", "Au", "Au", "Nb", "Nb", "Nb", "Nb", "Nb", "Nb", "Au", "Au", "Au", "Au", "Au", "Au"], "cartesian_positions_angstrom": [[-0.529, -4.317, -14.355], [-5.204, -7.464, -14.128], [-6.119, -2.562, -14.001], [0.32, -9.304, -14.158], [-3.93, -0.79, -13.722], [-2.932, -5.741, -13.69], [-6.828, -0.086, -12.939], [-0.352, -6.876, -12.972], [-2.799, -8.348, -12.761], [-1.251, -1.826, -12.814], [-3.758, -3.334, -12.563], [-5.908, -5.131, -12.574], [-0.925, -4.388, -11.633], [-5.714, -7.864, -11.419], [-2.991, -0.752, -10.843], [-6.549, -2.357, -11.211], [-3.48, -6.097, -10.786], [-0.46, -0.298, -10.665], [-4.927, -4.078, -10.382], [0.432, -6.11, -10.498], [-2.501, -3.102, -10.369], [-1.232, -7.964, -10.538], [-3.599, -9.659, -10.412], [-3.796, -6.642, -8.393], [-5.69, -3.374, -8.241], [-1.918, -10.006, -8.406], [-0.049, -0.026, -8.315], [-1.955, -3.311, -8.127], [0.038, -6.586, -8.21], [-3.85, -8.87, -7.551], [0.03, -2.233, -7.494], [-0.027, -8.867, -7.502], [-5.677, -5.577, -7.426], [-1.936, -5.553, -7.447], [-3.858, -2.164, -7.417], [0.0, -2.221, -5.104], [0.0, -8.883, -5.104], [-3.846, -2.221, -5.104], [-3.846, -8.883, -5.104], [-5.77, -5.552, -5.104], [-1.923, -5.552, -5.104], [-5.77, -1.11, -4.318], [-5.77, -7.773, -4.318], [-1.923, -1.11, -4.318], [-1.923, -7.773, -4.318], [-3.846, -4.442, -4.318], [0.0, -4.442, -4.318], [-5.77, -1.11, -1.963], [-5.77, -7.773, -1.963], [-1.923, -1.11, -1.963], [-1.923, -7.773, -1.963], [-3.846, -4.442, -1.963], [0.0, -4.442, -1.963], [-3.846, 0.0, -1.178], [-3.846, -6.662, -1.178], [0.0, 0.0, -1.178], [0.0, -6.662, -1.178], [-1.923, -3.331, -1.178], [-5.77, -3.331, -1.178], [-3.846, 0.0, 1.178], [-3.846, -6.662, 1.178], [0.0, 0.0, 1.178], [0.0, -6.662, 1.178], [-1.923, -3.331, 1.178], [-5.77, -3.331, 1.178], [0.0, -8.883, 1.963], [-1.923, -5.552, 1.963], [-3.846, -8.883, 1.963], [-5.77, -5.552, 1.963], [0.0, -2.221, 1.963], [-3.846, -2.221, 1.963], [0.0, -8.883, 4.318], [-1.923, -5.552, 4.318], [-3.846, -8.883, 4.318], [-5.77, -5.552, 4.318], [0.0, -2.221, 4.318], [-3.846, -2.221, 4.318], [-5.77, -7.773, 5.104], [0.0, -4.442, 5.104], [-1.923, -7.773, 5.104], [-3.846, -4.442, 5.104], [-5.77, -1.11, 5.104], [-1.923, -1.11, 5.104], [-3.842, -4.481, 7.438], [-5.796, -1.138, 7.466], [-2.014, -1.062, 7.435], [-1.925, -7.814, 7.508], [-5.755, -7.784, 7.522], [-0.042, -4.436, 7.452], [0.012, -6.639, 8.253], [-0.044, -0.067, 8.3], [-5.768, -3.385, 8.168], [-1.971, -3.264, 8.197], [-3.809, -6.666, 8.388], [-3.939, -0.038, 8.391], [-1.718, -7.225, 10.294], [-4.347, -8.822, 10.474], [0.753, -6.054, 10.513], [-2.352, -2.483, 10.382], [-5.386, -3.894, 10.416], [-0.435, -0.789, 10.631], [-4.05, -0.671, 10.798], [-4.022, -5.868, 10.807], [-1.074, -4.218, 11.636], [0.12, -8.872, 11.613], [-6.463, -2.229, 11.769], [-5.508, -7.288, 12.23], [-1.69, -1.56, 12.843], [-3.714, -3.352, 12.452], [-5.212, -9.774, 12.974], [-2.739, -8.412, 12.584], [-6.217, -4.844, 13.002], [-0.646, -6.554, 13.071], [-4.525, -1.02, 13.729], [-3.56, -5.987, 13.744], [-1.54, -4.073, 14.353], [-0.533, -9.127, 14.367], [-6.981, -2.363, 14.473], [-5.965, -7.39, 14.628], [-2.586, -1.815, 15.65], [-4.584, -3.766, 15.184], [-1.652, -6.844, 15.692], [0.63, -5.135, 15.804], [-3.609, -8.792, 15.246], [-0.301, -0.126, 15.849], [-5.386, -1.297, 16.618], [-0.18, -2.7, 17.091], [-4.404, -6.265, 16.723], [-2.343, -4.416, 17.046], [0.739, -7.701, 17.189], [-1.401, -9.427, 17.07], [-3.164, -1.97, 18.38], [-5.249, -3.87, 17.934], [-2.158, -6.991, 18.429], [0.066, -5.262, 18.559], [-4.274, -8.874, 17.981], [-0.923, -0.266, 18.573], [-4.247, 0.228, 19.776], [-6.279, -1.65, 19.293], [-3.29, -4.792, 19.696], [-1.034, -3.059, 19.83], [-5.334, -6.678, 19.401], [-0.06, -8.06, 19.934], [-5.148, -9.171, 20.841], [-1.878, -0.638, 21.2], [-6.118, -4.182, 20.826], [-4.032, -2.375, 21.067], [-0.896, -5.64, 21.209], [-3.038, -7.389, 21.163], [-4.73, -0.007, 22.499], [-6.942, -1.765, 22.003], [-3.724, -4.921, 22.381], [-1.611, -3.164, 22.528], [-5.94, -6.699, 22.172], [-0.635, -8.191, 22.638]]}, "structure_relaxed_in_r2scan": {"lattice_angstrom": [[-7.693, 0.0, 0.0], [1.923, -9.993, 0.0], [0.349, 3.989, 37.717]], "species": ["Au", "Au", "Au", "Au", "Au", "Au", "Nb", "Nb", "Nb", "Nb", "Nb", "Nb", "Au", "Au", "Au", "Au", "Au", "Si", "Si", "Si", "Si", "Au", "Au", "Si", "Si", "Si", "Si", "Si", "Si", "Si", "Si", "Si", "Si", "Si", "Si", "Si", "Si", "Si", "Si", "Si", "Si", "Si", "Si", "Si", "Si", "Si", "Si", "Si", "Si", "Si", "Si", "Si", "Si", "Si", "Si", "Si", "Si", "Si", "Si", "Si", "Si", "Si", "Si", "Si", "Si", "Si", "Si", "Si", "Si", "Si", "Si", "Si", "Si", "Si", "Si", "Si", "Si", "Si", "Si", "Si", "Si", "Si", "Si", "Si", "Si", "Si", "Si", "Si", "Si", "Si", "Si", "Si", "Si", "Si", "Si", "Au", "Nb", "Au", "Si", "Si", "Si", "Au", "Au", "Au", "Au", "Au", "Si", "Nb", "Nb", "Nb", "Nb", "Nb", "Nb", "Au", "Au", "Au", "Au", "Au", "Au", "Au", "Au", "Au", "Au", "Au", "Au", "Nb", "Nb", "Nb", "Nb", "Nb", "Nb", "Au", "Au", "Au", "Au", "Au", "Au", "Au", "Au", "Au", "Au", "Au", "Au", "Nb", "Nb", "Nb", "Nb", "Nb", "Nb", "Au", "Au", "Au", "Au", "Au", "Au"], "cartesian_positions_angstrom": [[-0.944, -4.388, -14.143], [-5.405, -7.682, -14.116], [-6.367, -2.77, -14.047], [0.007, -9.413, -14.001], [-4.158, -1.054, -13.854], [-3.17, -6.019, -13.803], [-6.862, -0.194, -12.949], [-0.531, -6.978, -12.881], [-2.812, -8.574, -12.869], [-1.383, -1.895, -12.754], [-3.734, -3.544, -12.745], [-6.026, -5.248, -12.65], [-0.969, -4.503, -11.424], [-5.657, -7.923, -11.408], [-2.78, -0.6, -10.712], [-6.616, -2.478, -11.251], [-3.573, -6.065, -10.823], [-0.305, -0.334, -10.626], [-4.866, -4.012, -10.453], [0.376, -6.355, -10.492], [-2.605, -3.003, -10.441], [-1.563, -7.949, -10.446], [-3.508, -9.989, -10.455], [-3.766, -6.655, -8.418], [-5.675, -3.392, -8.275], [-1.923, -9.998, -8.34], [-0.015, -0.028, -8.284], [-1.961, -3.312, -8.198], [0.065, -6.611, -8.188], [-3.835, -8.86, -7.519], [0.032, -2.252, -7.51], [-0.011, -8.881, -7.476], [-5.651, -5.584, -7.432], [-1.918, -5.55, -7.462], [-3.848, -2.182, -7.416], [0.0, -2.221, -5.104], [0.0, -8.883, -5.104], [-3.846, -2.221, -5.104], [-3.846, -8.883, -5.104], [-5.77, -5.552, -5.104], [-1.923, -5.552, -5.104], [-5.77, -1.11, -4.318], [-5.77, -7.773, -4.318], [-1.923, -1.11, -4.318], [-1.923, -7.773, -4.318], [-3.846, -4.442, -4.318], [0.0, -4.442, -4.318], [-5.77, -1.11, -1.963], [-5.77, -7.773, -1.963], [-1.923, -1.11, -1.963], [-1.923, -7.773, -1.963], [-3.846, -4.442, -1.963], [0.0, -4.442, -1.963], [-3.846, 0.0, -1.178], [-3.846, -6.662, -1.178], [0.0, 0.0, -1.178], [0.0, -6.662, -1.178], [-1.923, -3.331, -1.178], [-5.77, -3.331, -1.178], [-3.846, 0.0, 1.178], [-3.846, -6.662, 1.178], [0.0, 0.0, 1.178], [0.0, -6.662, 1.178], [-1.923, -3.331, 1.178], [-5.77, -3.331, 1.178], [0.0, -8.883, 1.963], [-1.923, -5.552, 1.963], [-3.846, -8.883, 1.963], [-5.77, -5.552, 1.963], [0.0, -2.221, 1.963], [-3.846, -2.221, 1.963], [0.0, -8.883, 4.318], [-1.923, -5.552, 4.318], [-3.846, -8.883, 4.318], [-5.77, -5.552, 4.318], [0.0, -2.221, 4.318], [-3.846, -2.221, 4.318], [-5.77, -7.773, 5.104], [0.0, -4.442, 5.104], [-1.923, -7.773, 5.104], [-3.846, -4.442, 5.104], [-5.77, -1.11, 5.104], [-1.923, -1.11, 5.104], [-3.842, -4.429, 7.454], [-5.793, -1.099, 7.47], [-2.012, -1.022, 7.415], [-1.956, -7.771, 7.503], [-5.75, -7.716, 7.537], [-0.062, -4.38, 7.461], [-0.012, -6.592, 8.206], [-0.062, -0.006, 8.267], [-5.771, -3.341, 8.193], [-1.996, -3.188, 8.258], [-3.794, -6.586, 8.441], [-3.93, 0.005, 8.379], [-1.728, -7.092, 10.256], [-4.272, -8.594, 10.321], [0.643, -5.714, 10.383], [-2.494, -2.279, 10.424], [-5.357, -3.78, 10.449], [-0.482, -0.599, 10.572], [-4.096, -0.391, 10.825], [-3.912, -5.641, 11.03], [-1.2, -4.051, 11.559], [0.071, -8.734, 11.516], [-6.451, -2.007, 11.62], [-5.702, -7.151, 11.925], [-1.612, -1.381, 12.85], [-3.76, -3.067, 12.613], [-5.224, -9.62, 12.905], [-3.03, -8.048, 12.668], [-6.197, -4.67, 12.898], [-0.626, -6.362, 13.002], [-4.484, -0.604, 13.724], [-3.447, -5.541, 13.95], [-1.266, -3.824, 14.265], [-0.38, -8.915, 14.227], [-6.718, -2.177, 14.31], [-5.712, -7.205, 14.361], [-2.852, -1.986, 15.454], [-4.93, -3.813, 15.468], [-1.826, -7.048, 15.542], [0.451, -5.399, 15.606], [-3.904, -8.881, 15.462], [-0.527, -0.389, 15.602], [-5.601, -1.322, 16.886], [-0.109, -2.913, 16.915], [-4.536, -6.282, 16.875], [-2.429, -4.589, 16.856], [0.766, -7.934, 16.935], [-1.369, -9.559, 16.911], [-2.845, -2.077, 18.189], [-5.072, -3.781, 18.197], [-1.876, -7.074, 18.25], [0.358, -5.401, 18.297], [-4.095, -8.777, 18.194], [-0.598, -0.408, 18.293], [-4.448, -0.447, 19.613], [-6.675, -2.124, 19.553], [-3.496, -5.434, 19.578], [-1.276, -3.734, 19.604], [-5.711, -7.115, 19.56], [-0.298, -8.743, 19.627], [-5.193, -9.587, 20.927], [-1.732, -1.236, 20.951], [-6.218, -4.611, 20.948], [-3.932, -2.931, 20.941], [-0.738, -6.226, 20.961], [-2.995, -7.944, 20.955], [-4.422, -0.49, 22.336], [-6.707, -2.096, 22.24], [-3.47, -5.459, 22.259], [-1.303, -3.723, 22.311], [-5.761, -7.125, 22.264], [-0.357, -8.706, 22.331]]}}], "notes_on_the_results": {"notes": ["in its cell the two crystals have mixed, so the interface isn't abrupt: the barrier there is that of the mixed layer found, and not of the contact's own crystal and face, and the interface energy includes the heat of that reaction, as far as this thin cell and short search let it go"]}, "run_times": ["structure search with the learned potential PET-MAD, 3 runs (92 to 219 atoms): 356 to 1,106 s each on 16 vCPUs (AMD EPYC, Intel Xeon).", "r²SCAN relaxation in our DFT code (155 atoms): 520 s on 16 vCPUs (AMD EPYC).", "r²SCAN single point in our DFT code (155 atoms): 938 s on 16 vCPUs (AMD EPYC)."]}